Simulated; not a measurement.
{"formula": "(ClO2)SbF6", "space_group": "P2/c", "property": "spin–orbit splittings at the band edges", "method": {"name": "r²SCAN with spin–orbit coupling", "program": "dft", "known_error": "In our tests on 11 semiconductors with no atom heavier than tellurium, r²SCAN's split-off energies were typically 5% under the measured ones (in Carrier and Wei, arXiv:cond-mat/0403409), while its gaps are usually too narrow, and its spin splittings have had only one test against measurement (Sakano et al., arXiv:1205.3005)."}, "notes": ["The bands, and so the gap, were made self-consistent with spin–orbit coupling, with no atom moved.", "The crystal has an inversion, which with time reversal keeps every level twofold, so no band's spins are split.", "Coordinates of k are in the reciprocal axes of the conventional cell.", "The remaining notes are on the crystal's structure and ground state.", "In a crystal of molecules, the gap in r²SCAN+rVV10 was typically 35 to 45% narrower than by G₀W₀ in our tests."], "values": {"r²SCAN_gap_without_the_coupling_eV": 2.7, "r²SCAN_gap_with_the_coupling_eV": 2.7, "valence_top_at": "zone-boundary point k = (0.5, 0.5, −1)", "conduction_bottom_at": "zone-boundary point k = (0.5, 0, −1)", "valence_spin_splitting_meV": 0, "valence_spin_splitting_coefficient_α_eV_Å": 0, "conduction_spin_splitting_meV": 0, "conduction_spin_splitting_coefficient_α_eV_Å": 0}, "structure": {"cell": {"a": 7.002, "b": 5.662, "c": 10.148, "beta": 136.21}, "sites": [["Sb", "2e", 0, 0.0104, 0.25], ["Cl", "2f", 0.5, 0.6258, 0.25], ["O", "4g", 0.2987, 0.4967, 0.0793], ["F", "4g", 0.2209, 0.2395, 0.7877], ["F", "4g", 0.2306, 0.2402, 0.289], ["F", "4g", 0.2237, 0.0044, 0.5136]], "relaxed_in": "r²SCAN+rVV10", "starting_structure": "a measured one from the Crystallography Open Database"}, "ground_state": {"method": "r²SCAN+rVV10", "program": "dft", "energy_above_hull_meV_per_atom": 0, "magnetic_order": "none"}, "notes_on_the_results": {"notes": ["Without the coupling, neither edge is a threefold level that lies clear of the other bands, so no split-off energy is given.", "The remaining notes are on the crystal's structure and ground state.", "Its volume ends 6% smaller than in the measured structure from which it began. The calculation leaves out thermal and zero-point expansion."]}, "run_times": {"this_property": ["r²SCAN single point (20 atoms, 36 k-points): 12 s on 4 vCPUs (AMD EPYC).", "r²SCAN single point (20 atoms, 128 k-points): 8 s on 16 vCPUs (AMD EPYC).", "r²SCAN single point with band energies, 2 runs (20 atoms, 36 k-points): 10 s (bands at 84 k-points) and 10 s (bands at 44 k-points) on 16 vCPUs (AMD EPYC).", "r²SCAN+SOC single point with band energies (20 atoms, 36 k-points, with a search for the band edges over many further k-points): 14 s on 16 vCPUs (AMD EPYC).", "Together these used 12 vCPU-minutes."]}}